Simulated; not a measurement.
{"formula": "Mo2Co21B6", "space_group": "Fm-3m", "property": "magnetic ground state among collinear orders", "method": {"name": "r²SCAN", "program": "dft", "known_error": "On metals of V to Ni other than oxides and halides in our tests, it told rightly whether a magnet has a net moment or is an antiferromagnet in 82 of 96, made strong magnets' net moments 14% too large on average, and gave moments to 13 of 22 that have no magnetic order. Its competing phases and elements may have used one too. Put on one zero, their energies agreed within 0.13 meV per atom in nine of ten, but about one magnetic run in fifty ended in another state."}, "notes": ["The moments are spins alone, and a site's is that within a sphere whose radius is about 0.4 of its atom's shortest bond.", "A label such as Co1 counts that element's sites, in the structure's order.", "Moments that are too large can reverse the polarisation's sign, as they do in iron.", "r²SCAN puts the magnetic metals Cr, Fe and Co too low in energy beside many of their compounds, so one that has been made can seem unstable, most of all where that element is among its competing phases.", "In our tests r²SCAN made most magnetic metals' net moments too large, a few by over half. A weak moment can be several times too large, and even a large one may not be real."], "caution": "Some of these results are doubtful; see the notes after them.", "structure": {"cell": {"a": 10.407}, "sites": [["Mo", "8c", 0.25, 0.25, 0.25], ["Co", "4a", 0, 0, 0], ["Co", "32f", 0.3819, 0.3819, 0.3819], ["Co", "48h", 0, 0.1712, 0.1712], ["B", "24e", 0.2749, 0, 0]], "relaxed_in": "r²SCAN", "starting_structure": "a calculated one from the Materials Project"}, "values": {"magnetic_order": "ferromagnetic", "kind_of_order_is_decided_in_this_method": true, "net_moment_μB_per_formula_unit": 24.95, "magnetisation_T": 1.03, "site_moments_μB": {"Mo": -0.13, "Co1": 2.12, "Co2": 0.7, "Co3": 1.62, "B": -0.07}, "spin_polarisation_at_fermi_level_percent": -44, "list_of_orders": [{"order": "parallel spins", "energy_meV_per_magnetic_atom": 0}, {"order": "spins opposed in none of the Co3–Co3 pairs at 2.32 Å, none of the Co2–Co2 pairs at 2.46 Å, all of the Co1–Co3 pairs at 2.52 Å and all of the Co1–Co2 pairs at 4.34 Å", "energy_meV_per_magnetic_atom": 19.8}, {"order": "spins opposed in none of the Co3–Co3 pairs at 2.32 Å, half of the Co2–Co2 pairs at 2.46 Å, half of the Co1–Co3 pairs at 2.52 Å and 1/4 of the Co1–Co2 pairs at 4.34 Å", "energy_meV_per_magnetic_atom": 69}]}, "ground_state": {"method": "r²SCAN", "program": "dft", "energy_above_hull_meV_per_atom": 31}, "notes_on_the_results": {"notes": ["By their coarse meshes of k-points, the list's energies can be several meV off.", "The polarisation is averaged over about 0.1 eV, and is negative since it favours the minority spin.", "This is the lowest state found from 11 collinear starts. The list's distances and energies, per Co, are from rougher runs with fewer k-points, on the structure relaxed from parallel spins. With the two compared states relaxed and with the full k-points, the best other state lies 19.7 meV per Co higher. The list leaves out further states, from +33 up."]}}